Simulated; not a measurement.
{"formula": "TlCd2InF8", "space_group": "P2/m", "property": "relaxed structure and formation energy", "method": {"name": "r²SCAN", "program": "our DFT code", "known_error": "On oxides and halides in our tests, it missed measured formation enthalpies by 0.07 eV per atom and volumes by 1% on average. Its competing phases and elements may have used any of our builds. Put on one zero, their energies agreed within 0.13 meV per atom in nine of ten, but about one magnetic run in fifty ended in another state."}, "notes": ["A learned potential took the relaxation's first steps, and DFT finished it. No distortion of lower symmetry was looked for, except any that an order of spins or orbitals brings, so the crystal may be unstable against one.", "The values with spin–orbit coupling rest on a further run, with no atom moved. All the others leave it out. In our tests on six compounds, our DFT code and VASP differed by 0.01 eV per atom on average in the coupling's effect on the formation energy.", "The hull is built from a list of measured and predicted phases of these elements, in the same method. Most of those were relaxed by a learned potential and then loosely by DFT, which in a few left the potential's cell as it was.", "Without spin–orbit coupling, which lowers free atoms of Tl, Pb, Bi and Po, the cohesive energy is too high.", "A label such as F1 counts that element's sites, in the structure's order.", "Our list of phases has no other structure of this formula, so none was compared.", "Without spin–orbit coupling, the gap in r²SCAN of a halide of Tl or Pb is typically about 10% too narrow."], "values": {"formation_energy_eV_per_atom": -2.44, "energy_above_hull_meV_per_atom": 85, "cohesive_energy_eV_per_atom": 3.58, "band_gap_eV": 2.5, "gap_is_direct": false, "least_direct_gap_eV": 3.28, "density_g_per_cm3": 5.98, "volume_Å3_per_atom": 16.12, "magnetic_order": "none", "formation_energy_with_spin_orbit_eV_per_atom": -2.421, "band_gap_with_spin_orbit_eV": 2.48, "least_direct_gap_with_spin_orbit_eV": 3.26, "dimensions_of_bonding": 3, "is_polar": false, "nearest_neighbours_Å": {"In–F": 2.07, "Cd–F": 2.21, "Tl–F": 2.55}, "neighbours": {"Tl": "6 F (2 at 2.55 and 4 at 2.67 Å) [TlF₆ octahedron, angles 68 to 112°]", "Cd": "6 F (2 at 2.21, 2 at 2.23 and 2 at 2.37 Å)", "In": "6 F (4 at 2.07 and 2 at 2.14 Å) [InF₆ octahedron, angles 87 to 93°]", "F1": "2 Cd at 2.23 Å (111° apart) and 1 Tl at 2.55 Å", "F2": "1 In at 2.14 Å and 2 Cd at 2.37 Å", "F3": "1 In at 2.07 Å, 1 Cd at 2.21 Å (In–F–Cd 144°) and 1 Tl at 2.67 Å"}, "shortest_distances_of_other_pairs_Å": {"Cd–Cd": 3.64, "Tl–In": 3.66}, "lowest_mixture_of_other_formulas": [{"formula": "CdF2", "space_group": "Fm-3m", "share_of_atoms": 0.5, "formation_energy_eV_per_atom": -2.495, "structure_is_from": "the Materials Project"}, {"formula": "TlInF4", "space_group": "C2/c", "share_of_atoms": 0.5, "formation_energy_eV_per_atom": -2.555, "structure_is_by_analogy": true}], "energy_above_that_mixture_meV_per_atom": 85}, "structure": {"cell": {"a": 5.123, "b": 7.313, "c": 5.163, "beta": 90}, "sites": [["Tl", "1a", 0, 0, 0], ["Cd", "2l", 0.5, 0.2509, 0.5], ["In", "1b", 0, 0.5, 0], ["F", "2m", 0.4156, 0, 0.7293], ["F", "2n", 0.3209, 0.5, 0.7333], ["F", "4o", 0.1691, 0.3036, 0.2344]], "relaxed_in": "r²SCAN", "before_relaxation": {"source": "a calculated one from the Alexandria database", "space_group": "P2/m", "cell": {"a": 5.193, "b": 7.425, "c": 5.328, "beta": 90.51}, "sites": [["Tl", "1a", 0, 0, 0], ["Cd", "2l", 0.5, 0.2515, 0.5], ["In", "1b", 0, 0.5, 0], ["F", "2m", 0.3883, 0, 0.7128], ["F", "2n", 0.3101, 0.5, 0.7258], ["F", "4o", 0.1793, 0.3022, 0.2221]]}}, "notes_on_the_results": {"notes": ["Through its 6 F, Tl shares edges with 2 In, and corners with 8 Cd. Through its 6 F, Cd shares edges with 2 Cd, and corners with 4 Tl and 4 In. Through its 6 F, In shares edges with 2 Tl, and corners with 8 Cd.", "The formation energy is relative to hcp Tl, hcp Cd, tetragonal In and F₂ molecules.", "No moments survive from a start with parallel spins.", "The band gap is indirect, from the zone-boundary point k = (0.5, 0.5, 0) to the zone-boundary point k = (0, 0.5, 0). The least direct gap lies at the zone-boundary point k = (0, 0.5, 0). Here k is in the reciprocal axes of the conventional cell."]}, "run_times": {"relaxation_and_ground_state": ["The learned potential PET-MAD, first guess at the structure, which DFT may not use (12 atoms): 12 s on 4 vCPUs (AMD EPYC).", "Our DFT code, r²SCAN single point, 2 runs (12 atoms): 8 s (36 k-points) and 16 s (60 k-points, spin-polarised) on 4 vCPUs (Intel Xeon).", "Our DFT code, r²SCAN relaxation, 2 runs (12 atoms): 8 s (60 k-points, 7 steps) and 11 s (200 k-points, 2 steps) on 16 vCPUs (Intel Xeon).", "Our DFT code, r²SCAN single point with band energies (12 atoms, 60 k-points, bands at 87 k-points): 7 s on 16 vCPUs (Intel Xeon).", "Our DFT code, r²SCAN single point with band energies (12 atoms, 60 k-points, bands at 10 k-points): 10 s on 4 vCPUs (Intel Xeon).", "Our DFT code, r²SCAN+SOC single point with band energies (12 atoms, 36 k-points, bands at 13 k-points): 7 s on 16 vCPUs (AMD EPYC).", "Together these used 12 vCPU-minutes."]}}